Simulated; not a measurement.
{"formula": "Ra3Fe2O8", "space_group": "R-3m", "property": "magnetocrystalline anisotropy and orbital moments", "method": {"name": "r²SCAN with spin–orbit coupling, in the projected form, by second variation", "program": "dft", "known_error": "Our tests hardly cover such a crystal, and so don't give its error. r²SCAN has no unique form for spins that can tilt. On 60 random magnets with small cells, in the DFT code but with older PAW data and coarser k-meshes, the spin–orbit part in its multicollinear form, which we trust less, differed from the projected form's by a median of 21%, and had the other sign for 6. In the projected form, second variation came within 10% of self-consistent runs for 56 of the 58 of those that had both."}, "notes": ["The anisotropy is for 0 K, and includes the dipolar energy. We haven't tested the orbital moments against measurements.", "An element's sites are numbered as they come in the structure.", "The remaining notes are on the crystal's structure and ground state.", "Nearly all the compounds of Ra from which the hull is built are copies of like elements' compounds, so a missing competing phase is likelier than usual.", "In our tests on oxides, the gap in r²SCAN with a U missed measured ones by 0.5 eV on average, and was about as often too wide as too narrow.", "r²SCAN+U can choose the wrong magnetic order, or give one to a crystal that really has none."], "caution": "Some of these results are doubtful; see the notes after them.", "values": {"anisotropy_constant_MJ_per_m3": -0.078, "anisotropy_energy_meV_per_magnetic_atom": -0.053, "easy_plane_at_right_angles_to": "c", "direction_is_clear_of_the_known_error": null, "orbital_moments_μB": {"spins along c": {"Fe": -0.011, "O1": -0.004, "O2": 0.005}, "spins along a": {"Fe": -0.021, "O1": 0.01, "O2": 0.006}}}, "structure": {"cell": {"a": 5.754, "c": 22.649}, "sites": [["Ra", "3a", 0, 0, 0], ["Ra", "6c", 0, 0, 0.2078], ["Fe", "6c", 0, 0, 0.4038], ["O", "6c", 0, 0, 0.3267], ["O", "18h", 0.1574, 0.8426, 0.5663]], "relaxed_in": "r²SCAN+U (U = 2.5 eV on Fe)", "starting_structure": "a guess, made by putting other elements into another crystal's structure, with its cell estimated from like compounds, by learned potentials and a fit to DFT's volumes"}, "ground_state": {"method": "r²SCAN+U", "program": "dft", "energy_above_hull_meV_per_atom": 99, "magnetic_order": "antiferromagnetic"}, "notes_on_the_results": {"notes": ["In the calculated order, spins are opposed in all of the Fe–Fe pairs at 4.36 Å and in all at 4.61 Å. The real crystal's pattern can be another.", "These values may be far off, even in sign, since it is an insulator whose Fe has 3 of one spin's d orbitals, and none of the other's, over 80% full, but doesn't lie in an octahedron of anions.", "Spin–orbit coupling is added to the collinear state by second variation. In r²SCAN the spin moments within atomic spheres are Fe ±2.07, O1 ±0.21, O2 ±0.10 μB. This calculation leaves out the U, so its moments and gap differ from the ground state's. Without spin–orbit coupling, and on a rough k-mesh, the gap is about 0.3 eV.", "The spins come out lying in the plane at right angles to c. Along c they cost 0.053 meV per magnetic atom more, so K = −0.078 MJ/m³, to within about 0.007 from the k-points and their smearing. In our tests on insulators semilocal functionals have missed by as much as this K, so which direction is easiest is in some doubt.", "In meV per magnetic atom, the energy along a less that along c is made of −0.050 from spin–orbit coupling in second variation and −0.003 from the dipolar fields between the atoms (without a sample's shape). Half the change in each element's spin–orbit energy is Ra −0.382, Fe +0.295, O +0.057. That splits what two elements cause together equally between them, and would add up to the first part if second order were exact.", "Orbital moments are means over a site's atoms, projected on orthogonalised (Löwdin) atomic orbitals, in second variation, and positive where parallel to the atom's spin.", "The elements' parts nearly cancel, so second variation may be far off a self-consistent result.", "The dipolar part is summed over the spin density of the run without spin–orbit coupling. It leaves out each atom's field on itself, taking an atom to be all the points that lie nearest to it. With touching spheres as the atoms, it would be −0.001 meV per magnetic atom, in place of −0.003.", "In its projected form, r²SCAN sees the spin density only along the direction that is being tested, so a tilt of the spins away from that direction has no exchange field.", "The finest k-mesh has 864 points, with a smearing of 0.05 eV. The directions are compared by their free energies at that smearing. The PAW data and the cutoff, of 594 eV, are the defaults of the DFT code."]}, "run_times": {"this_property": ["r²SCAN single point (13 atoms, 108 k-points, spin-polarised): 25 s on 4 vCPUs (Intel Xeon).", "NumPy and SciPy, dipolar sum over the spin density: 11 s on 4 vCPUs (Intel Xeon).", "r²SCAN single point with force-theorem magnetic anisotropy, continued from the converged state (13 atoms, 108 k-points, 864-point k-mesh for the non-self-consistent bands, spin-polarised): 3.3 min on 4 vCPUs (Intel Xeon).", "Together these used 16 vCPU-minutes."]}}